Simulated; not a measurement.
{"formula": "Na3SbO(PO4)2", "space_group": "P2_12_12_1", "property": "orbital make-up of the electronic states", "method": {"name": "r²SCAN, with Löwdin's projections of the states", "program": "our DFT code", "known_error": "In our tests on 61 crystals, our DFT code and VASP agreed within 0.05 eV on a centre and 1 point on a share nine times in ten, but another choice of orbitals often changes a share by 10 to 60% of itself, and typically moves a centre by 0.1 eV, or by 0.3 for an early metal's d and 0.7 for a metal's p."}, "notes": ["Our DFT code projects the states on free atoms' orbitals, made orthogonal by Löwdin's method, and our own script averages over energy, so counts and shares are approximate.", "A shell's centre is the mean energy of the middle 80% of its filled states, over all its element's atoms, and its marks are the means around their 10% and 90% points. Its count includes its share of the bonds, so a formally empty shell has one too.", "What a shell has below the lowest energy that is counted, as in the 2s bands of N, O and F, is left out, so its count can be short.", "Energies are from the valence-band top, and states are counted down to −12 eV, or −17 for Sb 5s. A shell may have gaps between its marks, so its centre is a mean and needn't be a level. Weight in a distant band can pull a mark far out, and the centre too.", "The shares of the highest filled and the lowest empty state are means over any states that are degenerate with them. Those within 0.3 eV can differ, since a flatter band nearby can outweigh that state.", "The rest of the states lies in shells that aren't named, such as most elements' outer s, or in no orbital, as between the atoms. Most metals' empty p shells aren't projected on, so their neighbours' counts and shares take in part of that weight.", "These states are calculated without spin–orbit coupling, which would split Sb 5p.", "The remaining notes are on the crystal's structure and ground state.", "The gap in r²SCAN is typically 20 to 30% too narrow, by our tests."], "structure": {"cell": {"a": 6.991, "b": 9.287, "c": 12.363}, "sites": [["Na", "4a", 0.1243, 0.1073, 0.1549], ["Na", "4a", 0.1867, 0.2547, 0.7574], ["Na", "4a", 0.2436, 0.5852, 0.5142], ["Sb", "4a", 0.0238, 0.7464, 0.0038], ["P", "4a", 0.2251, 0.3745, 0.2979], ["P", "4a", 0.2342, 0.9695, 0.4209], ["O", "4a", 0.0448, 0.289, 0.3442], ["O", "4a", 0.0477, 0.0419, 0.4712], ["O", "4a", 0.0915, 0.696, 0.8531], ["O", "4a", 0.0951, 0.9533, 0.9855], ["O", "4a", 0.2068, 0.5303, 0.3304], ["O", "4a", 0.2226, 0.3045, 0.5558], ["O", "4a", 0.2393, 0.8155, 0.457], ["O", "4a", 0.2384, 0.3379, 0.1808], ["O", "4a", 0.2502, 0.0076, 0.8014]], "relaxed_in": "r²SCAN", "starting_structure": "a calculated one from the Materials Project"}, "values": {"filled_shells": {"Sb 5s": {"electrons_per_atom": 0.7, "centre_eV": -9.36, "lower_mark_eV": -10.3, "upper_mark_eV": -4.6}, "Sb 5p": {"electrons_per_atom": 1.1, "centre_eV": -6.07, "lower_mark_eV": -8.4, "upper_mark_eV": -2.9}, "P 3p": {"electrons_per_atom": 1.1, "centre_eV": -4.65, "lower_mark_eV": -7.5, "upper_mark_eV": -1.9}, "O 2p": {"electrons_per_atom": 5.1, "centre_eV": -2.54, "lower_mark_eV": -6.3, "upper_mark_eV": -0.3}}, "shares_within_0.3_eV_of_the_valence_band_top_percent": {"O 2p": 98, "the rest": 2}, "shares_within_0.3_eV_of_the_conduction_band_bottom_percent": {"Sb 5s": 40, "O 2p": 31, "P 3p": 1, "the rest": 27}, "shares_of_the_highest_filled_state_percent": {"O 2p": 98, "P 3p": 1, "the rest": 2}, "shares_of_the_lowest_empty_state_percent": {"Sb 5s": 36, "O 2p": 26, "P 3p": 1, "the rest": 37}}, "ground_state": {"method": "r²SCAN", "program": "our DFT code", "energy_above_hull_meV_per_atom": 0, "magnetic_order": "none"}, "run_times": {"this_property": ["Our DFT code, r²SCAN single point with density of states (60 atoms, 36 k-points, 240-point k-mesh for the density of states): 4.3 min on 16 vCPUs (AMD EPYC)."]}}